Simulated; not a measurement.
{"formula": "GeO2", "space_group": "P4_2/mnm", "property": "a dopant's or impurity's charge states, levels and formation energy", "of": {"defect": "Sc on Ge's site"}, "series": ["Guests on Ge's site in GeO2 (P4_2/mnm)", "Sc on Ge's site in different crystals"], "results": {"r²SCAN": {"method": {"name": "r²SCAN supercell at one k-point, searched from several starting structures in PBEsol, corrected for its size, and set against HSE06's band edges, with the energies of the states that are stable or nearly so from a larger supercell of 234 atoms", "program": "VASP 6.6.1 for the supercells and the alignment of the band edges, and our DFT code for the host's permittivities, gap in HSE06 and competing phases, with our own scripts for the search, the relaxations and the size correction", "known_error": "As it's run here, 23 levels of single acceptors were 0.20 eV from measured ones on average, or 48% of their mean depth, and mostly too deep. It gave no value for 1 more, which may be the harder ones. The tests of the method as it's run here weren't blind: the calculation, and our rules for which values count, were refined after results on those cases had been seen, though nothing was fitted to them. With earlier builds and no larger supercell, a blind test missed our pass mark on 15 acceptors, whose depths were 0.20 eV from measured ones on average (75% of the mean depth), and mostly too large. Localised holes have come out as much as 0.8 eV too deep, which for Zn in Ga₂O₃ was 108% of the measured depth. Formation energies were checked only for 8 interstitial 3d metals in Si, and were 0.43 eV (16%) from measured ones on average, and mostly too low.", "formation_energies": "They are VASP's, all lowered by 0.27 eV, which is our DFT code's difference from it on single points at a charge of −1, each with its own elements. That is because VASP's PAW files here are lighter."}, "values": {"host_band_gap_in_HSE06_eV": 3.76, "stable_charges": [0, -1], "further_charges_may_be_stable": true, "transition_levels": [{"charges": "0/-1", "rests_on": "the carrier's orbital in the distorted cell without it, which avoids self-interaction", "above_valence_band_eV": 0.65, "below_conduction_band_eV": 3.1, "kind": "hole localised at the defect"}], "formation_energy_with_fermi_level_at_valence_band_top_eV": {"0": 2.7, "-1": 3.35}, "formation_energy_with_fermi_level_in_mid_gap_eV": 1.48, "growth_for_these_energies": {"favours_the_defect": "most", "chemical_potentials_from_elements_at_0_K_eV": {"Sc": -8.15, "Ge": -3.25}, "in_equilibrium_with": ["O₂ gas at 1000 K and 1 bar", "solid Sc₂Ge₂O₇ from the Materials Project"]}, "unpaired_electrons": {"0": 1, "-1": 0}, "capture_of_a_carrier": {"charge_before": 0, "captures": "electron", "zero_phonon_line_eV": 3.11, "relaxation_energy_eV": 1.06, "mean_phonon_energy_meV": 66, "huang_rhys_factor": 16.1, "classical_barrier_to_nonradiative_capture_eV": 0.98, "emission_peak_if_radiative_eV": 2.04, "emission_width_at_300_K_eV": 0.67}}, "bader_charges": {"method": "Bader's partition of r²SCAN's density in our DFT code, on VASP's structures and spins, in units of e. They are usually much smaller than formal charges.", "by_the_cell's_charge": {"−1": {"guest": 2.13, "atom_that_it_replaces": 2.61, "nearest_neighbours": [{"element": "O", "count": 6, "mean_charge": -1.33, "in_the_perfect_crystal": -1.3}]}}}, "second_code": {"method": "Our DFT code repeated the stable states in r²SCAN as single points on VASP's structures and spins, with its own PAW files and its own energies of the elements. It then searched each for a lower electronic state, with the spin free and the atoms held. The structures, the band edges, any change in a larger supercell and any hydrogen-like estimate are taken from the first calculation, so those aren't checked. For a localised carrier only the closed shell at its structure was repeated, since its energy is taken from that.", "levels_above_valence_band": {"(0/−1)": {"VASP_eV": 0.65, "dft_eV": 0.62, "difference_as_percent_of_the_gap": -0.7}}, "formation_energy_from_the_elements_in_mid_gap": {"VASP_eV": -3.15, "dft_eV": -3.42, "difference_as_percent": -8.5}, "search_by_charge": {"−1": "It found no state more than 0.05 eV lower."}}}, "HSE06": {"method": {"name": "HSE06 supercell at one k-point, with the atoms relaxed from where r²SCAN left them after a search in PBEsol, and corrected for its size, with r²SCAN's changes of energy in a larger supercell of 234 atoms", "program": "Our DFT code, after the semilocal runs in VASP 6.6.1, with our own scripts for the search, the relaxations and the size correction", "known_error": "As it's run here, 22 levels of single acceptors were 0.12 eV from measured ones on average, or 29% of their mean depth. It gave no value for 2 more, which may be the harder ones. The tests of the method as it's run here weren't blind: the calculation, and our rules for which values count, were refined after results on those cases had been seen, though nothing was fitted to them. It usually binds a localised hole less deeply than the study in r²SCAN does."}, "values": {"host_band_gap_eV": 3.78, "stable_charges": [0, -1], "further_charges_may_be_stable": true, "transition_levels": [{"charges": "0/-1", "above_valence_band_eV": 0.24, "below_conduction_band_eV": 3.53}], "capture_of_a_carrier": {"charge_before": 0, "captures": "electron", "zero_phonon_line_eV": 3.53, "relaxation_energy_eV": 1.24, "mean_phonon_energy_meV": 63, "huang_rhys_factor": 19.6, "classical_barrier_to_nonradiative_capture_eV": 1.06, "emission_peak_if_radiative_eV": 2.29, "emission_width_at_300_K_eV": 0.72}}}, "DD-RSH-CAM": {"method": {"name": "DD-RSH-CAM supercell at one k-point, with the atoms relaxed from where r²SCAN left them after a search in PBEsol, and from its own state with a further hole, and corrected for its size, with r²SCAN's changes of energy in a larger supercell of 234 atoms", "program": "Our DFT code, after the semilocal runs in VASP 6.6.1, with our own scripts for the search, the relaxations and the size correction", "known_error": "As it's run here, 20 levels of single acceptors were 0.53 eV from measured ones on average, or 122% of their mean depth, and mostly too deep. We count that as a miss. It gave no value for 4 more, which may be the harder ones. The tests of the method as it's run here weren't blind: the calculation, and our rules for which values count, were refined after results on those cases had been seen, though nothing was fitted to them. Localised holes have come out over 1 eV too deep, which for Li in MgO is over 150% of the measured depth."}, "values": {"host_band_gap_eV": 5.19, "stable_charges": [1, 0, -1], "further_charges_may_be_stable": true, "transition_levels": [{"charges": "+1/0", "above_valence_band_eV": 1.2, "below_conduction_band_eV": 4.0}, {"charges": "0/-1", "above_valence_band_eV": 1.42, "below_conduction_band_eV": 3.77}], "capture_of_a_carrier": {"charge_before": 0, "captures": "electron", "zero_phonon_line_eV": 3.77, "relaxation_energy_eV": 1.54, "mean_phonon_energy_meV": 62, "huang_rhys_factor": 25.0, "classical_barrier_to_nonradiative_capture_eV": 0.81, "emission_peak_if_radiative_eV": 2.23, "emission_width_at_300_K_eV": 0.79}}}}, "agreement": "The functionals r²SCAN, HSE06 and DD-RSH-CAM agree that this defect can turn negative (an acceptor level), but not on whether it can also turn positive (a donor level): in r²SCAN and HSE06 it is stable at a charge of 0 and −1; in DD-RSH-CAM at +1, 0 and −1. A level counts here however deep it is, and needn't dope the crystal. Further charges may be stable in each. The one level that can be compared is (0/−1): r²SCAN, HSE06 and DD-RSH-CAM put it 17%, 6% and 27% of the way up their gaps, and differ by 21% of the gap. These results aren't independent: the hybrids start from r²SCAN's structures and spins, from each other's, or from their own with a further hole, and try no other charge, and r²SCAN takes HSE06's band edges. At a charge of +1 their spins differ, with a net moment of 0 μB in r²SCAN, 0 μB in HSE06 and 2 μB in DD-RSH-CAM.", "formation_energy_from_the_elements_in_mid_gap": {"about": "The guest comes from its element at 0 K, and any atom that it replaces returns to its own, so no compound limits their chemical potentials. The Fermi level is in the middle of HSE06's gap, and each method has its own lowest charge there. The elements have r²SCAN's structures and magnetic orders in each method, but for weak moments and moves worth under 0.05 eV, and any change that r²SCAN found in a larger supercell is added in each, unless the notes on HSE06 say otherwise. Unless it's noted otherwise, the r²SCAN and rev-vdW-DF2 values are VASP's, shifted by our DFT code's difference from it on single points in r²SCAN. The HSE06 value comes from the same code and supercells as its levels, with no dispersion forces. The rev-vdW-DF2 value comes from single points in VASP on r²SCAN's structures and spins, at each charge within 0.5 eV of the lowest in r²SCAN. HSE06's and rev-vdW-DF2's formation energies haven't been checked against measurements. HSE06's value rests on elemental Sc, and a hybrid is poorly suited to a metal with partly filled d bands. The shift of VASP's values is 0.27 eV downwards.", "r²SCAN": {"program": "VASP, shifted towards our DFT code", "charge": -1, "energy_eV": -3.42}, "HSE06": {"program": "our DFT code", "charge": -1, "energy_eV": -3.55, "by_charge_with_fermi_level_at_valence_band_top_eV": {"0": -1.91, "−1": -1.66}}, "rev-vdW-DF2": {"program": "VASP, shifted towards our DFT code", "charge": -1, "energy_eV": -3.08}, "agreement": {"on_the_sign": "they agree", "spread_eV": 0.47, "spread_as_percent_of_the_mean_size": 14}}, "explaining_quantities": {"about": "These are for the first supercell, and the charges that came out stable, except those whose energy is only an estimate. Each functional relaxes from the last one's structure, and stops once it's predicted to gain under 8 meV more (16 in r²SCAN, after its first step), so distances may be a few hundredths of an Å off its own minimum, or still the last one's. One k-point can split bonds that should be equal, by as much as 6% for a soft centre in a narrow gap, and so a splitting of that size doesn't show a real distortion. A guest's move off its site may be false too. Orbitals are Kohn–Sham ones at the supercell's one k-point, which misses the band edges, and count from that functional's own valence-band top with no correction for the cell's charge, so they aren't transition levels. The nearest atoms needn't all be bonded.", "host_band_edges_on_r²SCAN's_structure_with_the_mean_potentials_aligned": {"r²SCAN": {"valence_band_top_eV": 0.0, "conduction_band_bottom_eV": 2.48}, "HSE06": {"valence_band_top_eV": -0.94, "conduction_band_bottom_eV": 2.82}}, "host_static_permittivity_in_r²SCAN_principal_values": [10.5, 14.3, 14.3], "r²SCAN": {"moments_and_shares": "within VASP's atomic spheres", "nearest_atoms_of_the_replaced_atom_Å": {"O": [1.88, 1.88, 1.88, 1.88, 1.9, 1.9]}, "by_charge": {"0": {"nearest_atoms_Å": {"O": [1.95, 2.0, 2.01, 2.01, 2.03, 2.16]}, "guest_off_its_site_Å": 0.14, "largest_move_of_a_host_atom_Å": 0.19, "percent_of_the_trapped_carrier_on_the_guest": 1}, "-1": {"nearest_atoms_Å": {"O": [2.02, 2.02, 2.03, 2.03, 2.03, 2.03]}, "guest_off_its_site_Å": 0.0, "largest_move_of_a_host_atom_Å": 0.15, "the_cell's_moment_μB": 0, "highest_filled_orbital": {"eV": -0.11, "percent_on_the_guest": 0}, "lowest_empty_orbital": {"eV": 3.64, "percent_on_the_guest": 0}}}}, "HSE06": {"moments_and_shares": "Hirshfeld's and Voronoi's, in our DFT code", "nearest_atoms_of_the_replaced_atom_Å": {"O": [1.88, 1.88, 1.88, 1.88, 1.91, 1.91]}, "by_charge": {"0": {"nearest_atoms_Å": {"O": [1.96, 2.01, 2.02, 2.02, 2.04, 2.16]}, "guest_off_its_site_Å": 0.13, "largest_move_of_a_host_atom_Å": 0.2, "the_cell's_moment_μB": 1, "moment_on_the_guest_μB": 0.01, "highest_filled_orbital": {"eV": -0.18, "percent_on_the_guest": 0}, "lowest_empty_orbital": {"eV": 1.08, "percent_on_the_guest": 1}}, "-1": {"nearest_atoms_Å": {"O": [2.02, 2.02, 2.02, 2.02, 2.02, 2.02]}, "guest_off_its_site_Å": 0.0, "largest_move_of_a_host_atom_Å": 0.15, "the_cell's_moment_μB": 0, "highest_filled_orbital": {"eV": -0.14, "percent_on_the_guest": 0}, "lowest_empty_orbital": {"eV": 4.98, "percent_on_the_guest": 0}}}}, "DD-RSH-CAM": {"moments_and_shares": "Hirshfeld's and Voronoi's, in our DFT code", "nearest_atoms_of_the_replaced_atom_Å": {"O": [1.87, 1.87, 1.87, 1.87, 1.92, 1.92]}, "by_charge": {"+1": {"nearest_atoms_Å": {"O": [1.94, 1.94, 2.02, 2.02, 2.18, 2.18]}, "guest_off_its_site_Å": 0.26, "largest_move_of_a_host_atom_Å": 0.23, "the_cell's_moment_μB": 2, "moment_on_the_guest_μB": 0.01, "highest_filled_orbital": {"eV": -0.23, "percent_on_the_guest": 0}, "lowest_empty_orbital": {"eV": 3.56, "percent_on_the_guest": 2}}, "0": {"nearest_atoms_Å": {"O": [1.95, 2.02, 2.03, 2.03, 2.04, 2.17]}, "guest_off_its_site_Å": 0.14, "largest_move_of_a_host_atom_Å": 0.21, "the_cell's_moment_μB": 1, "moment_on_the_guest_μB": 0.01, "highest_filled_orbital": {"eV": -0.18, "percent_on_the_guest": 0}, "lowest_empty_orbital": {"eV": 3.51, "percent_on_the_guest": 2}}, "-1": {"nearest_atoms_Å": {"O": [2.03, 2.03, 2.03, 2.03, 2.04, 2.04]}, "guest_off_its_site_Å": 0.0, "largest_move_of_a_host_atom_Å": 0.16, "the_cell's_moment_μB": 0, "highest_filled_orbital": {"eV": -0.13, "percent_on_the_guest": 0}, "lowest_empty_orbital": {"eV": 6.51, "percent_on_the_guest": 0}}}}}, "structure": {"host": {"relaxed_in": "r²SCAN", "relaxed_by": "our DFT code", "cell": {"a": 4.412, "c": 2.87}, "sites": [["Ge", "2a", 0, 0, 0], ["O", "4f", 0.3061, 0.3061, 0]], "starting_structure": "a measured one from the Crystallography Open Database"}, "defect_in_r²SCAN": {"supercell_vectors_Å": [[0.0, 8.823, -5.74], [8.823, 0.0, -5.74], [-8.823, 0.0, -5.74]], "the_16_nearest_atoms_from_the_guest_by_charge_Å": {"0": [["O", 0.83, -0.82, -1.56], ["O", 0.81, -0.81, 1.64], ["O", -1.51, -1.31, 0.06], ["O", 1.32, 1.52, 0.07], ["O", -0.97, 0.98, -1.49], ["O", -1.0, 1.0, 1.64], ["Ge", -0.1, 0.1, -2.85], ["Ge", -0.04, 0.04, 3.0], ["O", 1.24, -2.94, 0.05], ["O", 2.95, -1.24, 0.05], ["Ge", 2.13, -2.13, -1.41], ["Ge", 2.12, -2.12, 1.51], ["O", -1.45, -1.26, -2.83], ["O", 1.27, 1.46, -2.83], ["Ge", -2.32, -2.13, -1.38], ["Ge", 2.13, 2.32, -1.38]], "-1": [["O", 1.43, 1.43, 0.0], ["O", -1.43, -1.43, 0.0], ["O", 0.9, -0.91, 1.57], ["O", 0.9, -0.91, -1.57], ["O", -0.91, 0.91, -1.57], ["O", -0.91, 0.91, 1.57], ["Ge", 0.0, 0.0, -2.89], ["Ge", 0.0, 0.0, 2.89], ["O", 3.05, -1.34, 0.0], ["O", 1.34, -3.06, 0.0], ["O", -3.06, 1.35, 0.0], ["O", -1.35, 3.06, 0.0], ["Ge", 2.2, -2.2, 1.45], ["Ge", 2.2, -2.2, -1.45], ["Ge", -2.2, 2.2, -1.45], ["Ge", -2.2, 2.2, 1.45]]}}}, "notes": {"on all the methods": ["Charges from +1 to −1 were calculated, in a supercell of 96 atoms whose images lie 10.5 Å apart. There, at one mean-value k-point, away from Γ, VASP relaxed 17 defect structures with PBEsol, and then, with r²SCAN, the best at each charge that the defect held. A relaxation stops, often at its first step in the second functional, once it is predicted to gain under 4 meV more in the first or 8 meV in the second (16 after its first step), and that gain is counted. One that runs out of steps may have up to 50 meV left. The size correction (after Kumagai and Oba) uses a static permittivity of 10.5 to 14.3 by axis. Of the structures in PBEsol, 4 began from random distortions, at a charge of −1. Where PBEsol left other forms near the best there, the lowest few were relaxed in r²SCAN too. Last, one in PBEsol began from the best structure of a nearby charge. That stage found no clearly lower state that is counted.", "Only the nearest neighbours are listed, so longer bonds may be left out.", "Every value leaves out spin–orbit coupling, which in r²SCAN hardly changes the host's gap.", "The host was relaxed with its symmetry kept. On a coarser k-mesh that both codes took, VASP's gap with the supercell's PAW files differs from our DFT code's in HSE06 by −0.042 eV (−1.1%), and in DD-RSH-CAM by −0.134 eV (−2.6%). The conduction-band bottom is set by our DFT code's gap, so depths below it from VASP's cells would change by as much against VASP's own.", "DD-RSH-CAM's share of exact exchange comes from the electronic permittivity in r²SCAN, and wasn't made self-consistent. Fitted to the screening in the random-phase approximation on r²SCAN's bands, its inverse range is 1.53 Å⁻¹.", "The search can still miss a lower structure. In 91 settled defects of a random sample, twelve further random starting structures at each charge that they held lowered the least energy at some Fermi level by over 0.1 eV in 11, in r²SCAN's first supercell. The median of those falls was 0.4 eV (17% of the gap), and the largest 1.9 eV. Counting unstable charges too, 27 of 424 states fell by over 0.1 eV. This record's values include no such further random structures.", "To scale any error here, 0.1 eV is 2.7% of this crystal's gap in HSE06. The tests and other runs of ours that the methods' notes cite mostly used earlier builds of the programs."], "on r²SCAN": ["Aligned by the mean electrostatic potential, HSE06's valence-band top lies 0.94 eV below r²SCAN's, and its conduction-band bottom 0.34 eV above r²SCAN's, whose gap is 2.48 eV with the supercell's settings. Unless it is said below, a deep level stays put while those edges move, so its depth changes by that edge's shift.", "With r²SCAN, VASP also relaxed the states that are stable or nearly so in a larger supercell, of 234 atoms whose images lie 13.5 Å apart, and corrected them likewise. That changed their energies by −0.08 eV at 0 with the hole trapped and −0.06 eV at −1. The results include those changes, while the structures and the relaxation that follows a capture are the first cell's. Any other charge takes the change of the nearest one that was repeated without a trapped carrier. Counting from the valence-band top, the first cell alone gave (0/−1) at 0.64 eV.", "At the level (0/−1) the hole is localised on a single O (one with 2 Ge and 1 Sc neighbours). Its energy is taken from the orbital that it empties, in the distorted cell with that orbital filled, since r²SCAN would spread it out, and moves with the valence-band top from r²SCAN to HSE06. It isn't known whether the defect can turn positive, since no starting structure put a second hole into the first one's distortion.", "At a charge of −1, it has 6 O at 2.03 Å, where Ge had 6 O at 1.88 to 1.91 Å. At a charge of 0 the defect has the localised hole. 71% of its orbital is on one O. The O's 2 bonds to Ge, of 1.84 Å, lengthen by 0.09 Å, and its bond to Sc, of 2.03 Å, lengthens by 0.14 Å.", "At a charge of 0 the defect can capture an electron from the conduction-band bottom, which frees 3.11 eV. The atoms then move, by 1.7 amu^½ Å in mass-weighted distance, and give 1.06 eV to phonons, so the emission peaks at 2.04 eV. Of that relaxation, 0.34 eV is the correction for the cell's size, mostly for the ions' polarisation beyond it. The motion and its forces are only those within the cell. By the forces that set off that motion, the phonons' mean energy is 66 meV, and so the Huang–Rhys factor is 16. That makes the band 0.62 eV wide at half its height in the cold, and 0.67 eV at 300 K. The two states' parabolas cross 0.98 eV up, which is the classical barrier to capture without light. Any error in HSE06's gap passes into these energies. Stiff modes rule the phonons' mean energy, so the Huang–Rhys factor is a lower bound. In our tests of an earlier version of this method in GaN, emission peaks were 0.15 to 0.9 eV too low, or 4 to 26% of its gap.", "Where Sc has a partly filled d or f shell, its levels are less sure, since r²SCAN misplaces such a shell.", "With the Fermi level at the valence-band top, the formation energy is 3.89 eV at a charge of +1. By these runs that charge is never stable, and in a larger cell the defect may not keep it.", "O₂ is taken as no richer than at 1000 K and 1 bar, and all else is at 0 K. With the Fermi level less than 0.40 eV below the conduction-band bottom its energy is below zero, so it would form until it had pushed the Fermi level back.", "HSE06 often makes so wide a gap too narrow, by a few tenths of an eV or, in the widest, by over 2 eV, so levels may lie further from one edge or both than is given, and one just inside the true gap may be missed. The edges' error also passes into the formation energies of charged states, and of those with a shallow or localised carrier.", "The chemical potentials rest on energies at 0 K in r²SCAN, by our DFT code, of the elements, the host and any competing phases, each relaxed within its symmetry and searched for lower magnetic states in small cells. Those phases were picked from lists of known and predicted crystals by earlier calculations and learned potentials' estimates, so one may have been missed. Unmeasured cells that seem to be only the host with a little of the guest weren't counted.", "The potentials depend on a compound of which our lists have no measured structure. If it isn't really so stable, the defect would usually cost less."], "on HSE06": ["Our DFT code then relaxed the perfect cell and three of the defect's structures in HSE06, on the same lattice. The perfect cell's atoms moved by up to 0.01 Å, which gained 0.04 eV, and the defect's structures were given the same moves beforehand. The valence-band top and the gap of 3.78 eV are HSE06's by our DFT code for the crystal's own cell, whose atoms were relaxed likewise, but on a k-mesh and with its symmetry kept. That widened the gap by 0.02 eV.", "At each structure's end our DFT code searched for a lower electronic state, with the net spin free. The atoms were held in that search, so it can miss a state that is lower only once they have moved. For the states that count it found none more than 0.03 eV lower.", "With r²SCAN, VASP also relaxed the states that are stable or nearly so in a larger supercell, of 234 atoms whose images lie 13.5 Å apart, and corrected them likewise. That changed their energies by −0.08 eV at 0 and −0.06 eV at −1. HSE06 wasn't run in that cell, and its energies at those charges are given the same changes. Any other charge takes the change of the nearest one that was repeated without a trapped carrier. Where its own hole is spread and not trapped, that state takes the change of the one without it.", "As the Fermi level rises through the gap, the defect's charge goes from 0 to −1. (0/−1) lies 0.24 eV above the valence-band top and 3.53 eV below the conduction-band bottom. No positive state was found to be stable in the gap (but no starting structure put a second hole into the first one's distortion).", "Counting from the valence-band top, the study from r²SCAN's energies, in HSE06's gap of 3.76 eV on r²SCAN's structure, has (0/−1) at 0.65 eV. That study's energy at a charge of 0 isn't plain r²SCAN's, whose self-interaction tends to spread a carrier. The trapped hole's energy is taken from its orbital, as calculated in the same structure without that carrier.", "At a charge of −1, it has 6 O at 2.02 Å, where Ge had 6 O at 1.87 to 1.92 Å. At a charge of 0, with one unpaired electron and 74% of the atoms' spin on one O, it has 6 O at 1.96 to 2.16 Å, where Ge had 6 O at 1.87 to 1.92 Å.", "At a charge of +1 it can rearrange, but the best such structure that was found misses being stable by 0.56 eV where it comes nearest: it has 6 O at 1.91 to 2.14 Å, where Ge had 6 O at 1.87 to 1.92 Å, and lies 0.4 Å off the site, and one O atom has moved 0.9 Å off its site, and two O have formed a bond of 1.47 Å.", "The defect's own relaxation in HSE06 gained 0.09 eV at +1, 0.03 eV at 0 and 0.01 eV at −1. With self-interaction taken out, the study in r²SCAN traps a hole 0.65 eV from the valence-band top, at a charge of 0. Methods can differ by half an eV or more on such a carrier, even on one structure.", "At a charge of 0 the defect can capture an electron from the conduction-band bottom, which frees 3.53 eV. The atoms then move, by 2.0 amu^½ Å in mass-weighted distance, and give 1.24 eV to phonons, so the emission peaks at 2.29 eV. Of that relaxation, 0.35 eV is the correction for the cell's size, mostly for the ions' polarisation beyond it. The motion and its forces are only those within the cell. By the forces that set off that motion, the phonons' mean energy is 63 meV, and so the Huang–Rhys factor is 20. That makes the band 0.66 eV wide at half its height in the cold, and 0.72 eV at 300 K. The two states' parabolas cross 1.1 eV up, which is the classical barrier to capture without light. Any error in HSE06's gap passes into these energies. Stiff modes rule the phonons' mean energy, so the Huang–Rhys factor is a lower bound. This hybrid's light, as it's calculated here, wasn't checked against measurement.", "Where Sc has a partly filled d or f shell, its levels are less sure, since its starting structures and spins come from semilocal functionals, and a hybrid too can misplace such a shell.", "HSE06 often makes so wide a gap too narrow, by a few tenths of an eV or, in the widest, by over 2 eV, so levels may lie further from one edge or both than is given, and one just inside the true gap may be missed.", "The search can miss holes that are trapped on separate anions, and the hybrid was given a further start for them only where its notes say so, on one choice of atoms. So a state with several holes may lie lower than any here, by some tenths of an eV or more, which would move or add levels on the valence band's side."], "on DD-RSH-CAM": ["Our DFT code then relaxed the perfect cell and four of the defect's structures in DD-RSH-CAM, on the same lattice. The perfect cell's atoms moved by up to 0.01 Å, which gained 0.12 eV, and the defect's structures were given the same moves beforehand. The valence-band top and the gap of 5.19 eV are DD-RSH-CAM's by our DFT code for the crystal's own cell, whose atoms were relaxed likewise, but on a k-mesh and with its symmetry kept. That widened the gap by 0.04 eV. DD-RSH-CAM's share of exact exchange falls from 100% at short range to 25% at long range, which is the inverse of the crystal's electronic permittivity, and is half way between at 0.3 Å.", "At each structure's end our DFT code searched for a lower electronic state, with the net spin free. The atoms were held in that search, so it can miss a state that is lower only once they have moved. For the states that count it found none more than 0.03 eV lower.", "At a charge of +1 the defect was also relaxed from this hybrid's state at a charge of 0, with a further hole put on another O nearby, which gave the state that counts, whose gain on relaxing is from there. It takes the larger supercell's change at 0, whatever is said of its own charge.", "With r²SCAN, VASP also relaxed the states that are stable or nearly so in a larger supercell, of 234 atoms whose images lie 13.5 Å apart, and corrected them likewise. That changed their energies by −0.08 eV at 0 and −0.06 eV at −1. DD-RSH-CAM wasn't run in that cell, and its energies at those charges are given the same changes. Any other charge takes the change of the nearest one that was repeated without a trapped carrier. Where its own hole is spread and not trapped, that state takes the change of the one without it.", "As the Fermi level rises through the gap, the defect's charge goes from +1 to 0, then −1. (+1/0) lies 1.20 eV above the valence-band top and 4.00 eV below the conduction-band bottom. (0/−1) lies 1.42 eV above the valence-band top and 3.77 eV below the conduction-band bottom.", "Counting from the valence-band top, the study from r²SCAN's energies, in HSE06's gap of 3.8 eV, has (0/−1) at 0.65 eV. That puts (0/−1) 3.11 eV below HSE06's conduction-band bottom. That study's energy at a charge of 0 isn't plain r²SCAN's, whose self-interaction tends to spread a carrier. The trapped hole's energy is taken from its orbital, as calculated in the same structure without that carrier.", "At a charge of −1, it has 6 O at 2.03 Å, where Ge had 6 O at 1.87 to 1.92 Å. At a charge of 0, with one unpaired electron and 85% of the atoms' spin on one O, it has 6 O at 1.95 to 2.17 Å, where Ge had 6 O at 1.87 to 1.92 Å. At a charge of +1, with two unpaired electrons and 86% of the atoms' spin on two O, it has 6 O at 1.94 to 2.18 Å, where Ge had 6 O at 1.87 to 1.92 Å, and lies 0.3 Å off the site.", "The defect's own relaxation in DD-RSH-CAM gained 0.64 eV at +1, 0.09 eV at 0 and 0.02 eV at −1. With self-interaction taken out, the study in r²SCAN traps a hole 0.65 eV from the valence-band top, at a charge of 0. Methods can differ by half an eV or more on such a carrier, even on one structure.", "At a charge of 0 the defect can capture an electron from the conduction-band bottom, which frees 3.77 eV. The atoms then move, by 2.4 amu^½ Å in mass-weighted distance, and give 1.54 eV to phonons, so the emission peaks at 2.23 eV. Of that relaxation, 0.36 eV is the correction for the cell's size, mostly for the ions' polarisation beyond it. The motion and its forces are only those within the cell. By the forces that set off that motion, the phonons' mean energy is 62 meV, and so the Huang–Rhys factor is 25. That makes the band 0.72 eV wide at half its height in the cold, and 0.79 eV at 300 K. The two states' parabolas cross 0.81 eV up, which is the classical barrier to capture without light. Any error in DD-RSH-CAM's gap passes into these energies. Stiff modes rule the phonons' mean energy, so the Huang–Rhys factor is a lower bound. This hybrid's light, as it's calculated here, wasn't checked against measurement.", "Where Sc has a partly filled d or f shell, its levels are less sure, since its starting structures and spins come from semilocal functionals, and a hybrid too can misplace such a shell.", "The charge 0 is stable by only 0.11 eV, which is within this method's error, so it may not be stable at all. In our tests on oxides of Zn, Cd or main-group metals, DD-RSH-CAM's gap was usually wider than the measured one, in nine of them by 0.7 eV on average. So this gap may be too wide, and levels may lie nearer one edge or both than is given.", "The search can miss holes that are trapped on separate anions, and the hybrid was given a further start for them only where its notes say so, on one choice of atoms. So a state with several holes may lie lower than any here, by some tenths of an eV or more, which would move or add levels on the valence band's side.", "A further hole began with its spin parallel to the others. "]}, "run_times": ["HSE06 single point, with a search for lower states, in our DFT code, 2 runs (96 atoms): 179 to 311 s each on 8 vCPUs (AMD EPYC).", "HSE06 relaxation, with a search for lower states, in our DFT code, 4 runs (96 atoms): 208 to 2,357 s each on 8 vCPUs (AMD EPYC, Intel Xeon).", "HSE06 band edges of the host in our DFT code (6 atoms): 5 s on 16 vCPUs (AMD EPYC).", "HSE06 relaxation of the host's own cell in our DFT code (6 atoms): 18 s on 8 vCPUs (AMD EPYC).", "HSE06 band edges of the host in our DFT code (6 atoms): 11 s on 8 vCPUs (AMD EPYC).", "DD-RSH-CAM single point, with a search for lower states, in our DFT code, 2 runs (96 atoms): 378 to 430 s each on 8 vCPUs (AMD EPYC).", "DD-RSH-CAM relaxation, with a search for lower states, in our DFT code, 5 runs (96 atoms): 293 to 4,463 s each on 8 vCPUs (AMD EPYC, Intel Xeon).", "DD-RSH-CAM band edges of the host in our DFT code (6 atoms): 8 s on 16 vCPUs (AMD EPYC).", "DD-RSH-CAM relaxation of the host's own cell in our DFT code (6 atoms): 23 s on 8 vCPUs (AMD EPYC).", "DD-RSH-CAM band edges of the host in our DFT code (6 atoms): 26 s on 8 vCPUs (AMD EPYC).", "HSE06 single point of a reference in our DFT code, 2 runs (2 atoms): 20 to 34 s each on 8 vCPUs (AMD EPYC).", "r²SCAN single point, with a search for lower states, in our DFT code, 3 runs (96 atoms): 49 to 148 s each on 8 vCPUs (AMD EPYC, Intel Xeon).", "r²SCAN single point of a reference in our DFT code, 2 runs (2 atoms): 4 to 11 s each on 8 vCPUs (AMD EPYC)."]}